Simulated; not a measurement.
{"formula": "CsRbCuAs", "space_group": "P2_1/m", "property": "spin–orbit splittings at the band edges", "method": {"name": "r²SCAN with spin–orbit coupling", "program": "dft", "known_error": "In our tests on 11 semiconductors with no atom heavier than tellurium, r²SCAN's split-off energies were typically 5% under the measured ones (in Carrier and Wei, arXiv:cond-mat/0403409), while its gaps are usually too narrow, and its spin splittings have had only one test against measurement (Sakano et al., arXiv:1205.3005)."}, "notes": ["The bands, and so the gap, were made self-consistent with spin–orbit coupling, with no atom moved.", "The crystal has an inversion, which with time reversal keeps every level twofold, so no band's spins are split.", "Coordinates of k are in the reciprocal axes of the conventional cell."], "caution": "The crystal's structure or ground state is in some doubt; see the notes after the results.", "values": {"r²SCAN_gap_without_the_coupling_eV": 1.05, "r²SCAN_gap_with_the_coupling_eV": 1.04, "valence_top_at": "Γ", "conduction_bottom_at": "zone-boundary point k = (0, 0, 0.5)", "valence_spin_splitting_meV": 0, "valence_spin_splitting_coefficient_α_eV_Å": 0, "conduction_spin_splitting_meV": 0, "conduction_spin_splitting_coefficient_α_eV_Å": 0}, "structure": {"cell": {"a": 6.167, "b": 6.163, "c": 7.159, "beta": 110.45}, "sites": [["Cs", "2e", 0.4429, 0.25, 0.8307], ["Rb", "2e", 0.7922, 0.25, 0.5134], ["Cu", "2a", 0, 0, 0], ["As", "2e", 0.1836, 0.25, 0.2455]], "relaxed_in": "r²SCAN+rVV10", "starting_structure": "a calculated one from the Open Quantum Materials Database"}, "ground_state": {"method": "r²SCAN+rVV10", "program": "dft", "energy_above_hull_meV_per_atom": 0, "magnetic_order": "none"}, "notes_on_the_results": {"notes": ["Without the coupling, neither edge is a threefold level that lies clear of the other bands, so no split-off energy is given.", "The remaining notes are on the crystal's structure and ground state.", "At its size, the gap in r²SCAN+rVV10 is typically 20 to 40% too narrow, by our tests, and can be under half the real one."]}, "run_times": {"this_property": ["r²SCAN single point, 2 runs (8 atoms): 14 s (36 k-points) and 31 s (144 k-points) on 4 vCPUs (Intel Xeon).", "r²SCAN single point with band energies, 2 runs (8 atoms, 36 k-points): 19 s (bands at 29 k-points) and 27 s (bands at 102 k-points) on 4 vCPUs (Intel Xeon).", "r²SCAN+SOC single point with band energies (8 atoms, 36 k-points, with a search for the band edges over many further k-points): 12 s on 16 vCPUs (Intel Xeon).", "Together these used 9.3 vCPU-minutes."]}}